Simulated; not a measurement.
{"formula": "SrAg2In2", "space_group": "I4/mmm", "property": "electric field gradients and quadrupole couplings", "method": {"name": "r²SCAN", "program": "dft", "known_error": "In our tests on 74 crystals, 83 quadrupole couplings of various elements lay typically 10% from the measured ones, and within 25% four times in five, though small ones can be far off."}, "notes": ["The gradients are for atoms at rest. Vzz is the tensor's principal value of largest size. A coupling is the size of eQVzz/h, for the isotope's tabulated quadrupole moment Q (Stone, IAEA, INDC(NDS)-0833, 2021).", "Spin–orbit coupling is left out, which can move the gradients at and beside In. In our tests it moved some heavy elements' by next to nothing, and Bi's in Bi₂Se₃ by over half."], "caution": "Some of these results are doubtful; see the notes after them.", "values": {"sites": {"Sr": {"Vzz_1e21_V_per_m2": -0.29, "asymmetry": 0.0, "isotope": "87Sr", "quadrupole_coupling_size_MHz": 2.16, "highest_NQR_line_MHz": 0.36}, "Ag": {"Vzz_1e21_V_per_m2": 4.57, "asymmetry": 0.0}, "In": {"Vzz_1e21_V_per_m2": 2.33, "asymmetry": 0.0, "Vzz_axis": "along c (towards a neighbouring In)", "isotope": "115In", "quadrupole_coupling_size_MHz": 43.5, "highest_NQR_line_MHz": 7.25}}}, "structure": {"cell": {"a": 4.945, "c": 10.6}, "sites": [["Sr", "2a", 0, 0, 0], ["Ag", "4d", 0, 0.5, 0.25], ["In", "4e", 0, 0, 0.3668]], "relaxed_in": "r²SCAN", "starting_structure": "a calculated one from the Open Quantum Materials Database"}, "ground_state": {"method": "r²SCAN", "program": "dft", "energy_above_hull_meV_per_atom": 55, "magnetic_order": "none"}, "notes_on_the_results": {"notes": ["At In, a coarser mesh of k-points changes the gradient by 18%.", "By Löwdin's projections, In's p orbital along the axis of Vzz holds 0.77 electrons, and the two across it 0.86 each on average. These counts move charge from anions to cations, so they compare only between sites with like neighbours, and to about 0.03 electron. In our tests an imbalance of under 0.2 electron followed the gradient poorly.", "At Sr and Ag, a coarser mesh of k-points may change the gradient by up to a quarter, or by 0.04 × 10²¹ V/m² where it is small.", "The remaining notes are on the crystal's structure and ground state.", "Another structure of this formula, one built by analogy with a form of SrAu₂In₂, in space group Pnma, lies 30 meV per atom below the crystal."]}, "run_times": {"this_property": ["r²SCAN single point with electric field gradients, 2 runs (5 atoms): 29 s (1,600 k-points) and 47 s (3,200 k-points) on 4 vCPUs (Intel Xeon).", "r²SCAN single point (5 atoms, 800 k-points): 20 s on 4 vCPUs (Intel Xeon).", "Together these used 6.4 vCPU-minutes."]}}